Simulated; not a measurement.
{"formula": "LaCuSnS3", "space_group": "Pnma", "property": "Bader charges", "method": {"name": "r²SCAN, with Bader's analysis of the density", "program": "our DFT code", "known_error": "In our tests on over 100 crystals, our DFT code's and VASP's mean charges of an element differed by 0.01 e in the median, and by about 0.3 e at most, in perchlorates, where our DFT code's match a calculation with all the electrons."}, "notes": ["Sites are numbered by element in the order of the structure's list, and are given only where an element's atoms differ by 0.05 e or more.", "A Bader charge is not an oxidation state: in a salt it's usually smaller, and in an alloy it also counts how the atoms share the space.", "Our own script averages the atoms' charges, and gives any maximum of the density on a bond between two like atoms of a non-metal or metalloid to those atoms.", "The values leave out spin–orbit coupling.", "The remaining notes are on the crystal's structure and ground state.", "r²SCAN puts Cu's and Ag's filled d levels too high, so such a compound's gap is typically 0.6 to 1.1 eV too narrow, and can close."], "structure": {"cell": {"a": 11.196, "b": 4.152, "c": 11.456}, "sites": [["La", "4c", 0.0132, 0.25, 0.177], ["Cu", "4c", 0.25, 0.25, 0.7947], ["Sn", "4c", 0.1625, 0.25, 0.5262], ["S", "4c", 0.1101, 0.25, 0.9392], ["S", "4c", 0.2785, 0.25, 0.1958], ["S", "4c", 0.447, 0.25, 0.8655]], "relaxed_in": "r²SCAN", "starting_structure": "a calculated one from the Open Quantum Materials Database"}, "values": {"mean_charges_e": {"La": 1.9, "Cu": 0.48, "Sn": 1.1, "S": -1.16}, "charges_of_unlike_sites_e": {"S1": -1.18, "S2": -1.13, "S3": -1.16}, "mean_basin_volumes_Å3": {"La": 20.7, "Cu": 13.2, "Sn": 22.6, "S": 25.5}}, "ground_state": {"method": "r²SCAN", "program": "our DFT code", "energy_above_hull_meV_per_atom": 59, "magnetic_order": "none"}, "run_times": {"this_property": ["Our DFT code, r²SCAN single point with Bader charges (24 atoms, 84 k-points): 28 s on 16 vCPUs (Intel Xeon)."]}}